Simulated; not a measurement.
{"formula": "Y2Mg3Ni2", "space_group": "C2/m", "property": "plasma frequency and Fermi velocity", "method": {"name": "r²SCAN", "program": "The DFT code and BoltzTraP2 26.3.1", "known_error": "In our tests on 28 metals, its plasma frequencies missed the measured ones by 13% in the median and were mostly too high, most of all in the magnets Fe and FeSn, at 1.7 and 2.6 times the measured."}, "notes": ["BoltzTraP2 interpolated the bands from 3128 irreducible k-points. The sums over the Fermi surface are at 300 K, without spin–orbit coupling. The plasma frequency is Drude's, unscreened. All electrons are taken to have one mean free path λ, which isn't calculated. Correlations that make electrons heavier are left out."], "caution": "The crystal's structure or ground state is in some doubt; see the notes after the results.", "structure": {"cell": {"a": 10.213, "b": 3.882, "c": 7.429, "beta": 97.22}, "sites": [["Y", "4i", 0.376, 0, 0.6347], ["Mg", "2a", 0, 0, 0], ["Mg", "4i", 0.3155, 0, 0.1466], ["Ni", "4i", 0.0809, 0, 0.6372]], "relaxed_in": "r²SCAN", "starting_structure": "a calculated one from the Alexandria database"}, "values": {"plasma_frequency_eV": 3.91, "rms_fermi_velocity_1e5_m_per_s": 4.45, "resistivity_times_mean_free_path_1e-16_ohm_m2": 15.3, "lowest_plasma_frequency_eV": 3.33, "highest_plasma_frequency_eV": 4.3, "resistivity_times_mean_free_path_along_best_axis_1e-16_ohm_m2": 13.0, "resistivity_times_mean_free_path_along_worst_axis_1e-16_ohm_m2": 20.8}, "ground_state": {"method": "r²SCAN", "program": "dft", "energy_above_hull_meV_per_atom": 19, "magnetic_order": "none"}, "notes_on_the_results": {"notes": ["The plasma frequency is 4.30 eV along b, 4.03 normal to the ab plane and 3.33 along a, with a root mean square of 3.91. On their own k-mesh, these sums have 0.62 states per eV and atom at the Fermi level.", "The resistivity times λ is 13.0 × 10⁻¹⁶ Ω m² along b, 14.0 at 7° from the normal to the ab plane and 20.8 at 7° from a, with a harmonic mean of 15.3.", "The remaining notes are on the crystal's structure and ground state.", "Another structure of this formula, one built by analogy with a form of Tb₂Mg₃Ni₂, in space group Cmmm, lies 19 meV per atom below the crystal."]}, "run_times": {"this_property": ["r²SCAN single point with band energies, 8 runs (7 atoms, 320 k-points): from 7 s (bands at 148 k-points) to 19 s (bands at 1,564 k-points) on 16 vCPUs (AMD EPYC), summing to 1.8 min.", "BoltzTraP2, band interpolation and Boltzmann transport, 4 runs (7 atoms): from 4 s (5 bands, 148 irreducible k-points) to 66 s (6 bands, 3,128 irreducible k-points) on 4 vCPUs (AMD EPYC), summing to 84 s.", "Together these used 35 vCPU-minutes."]}}